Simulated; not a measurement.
{"formula": "Li4ZnH6", "space_group": "Cc", "property": "electric field gradients and quadrupole couplings", "method": {"name": "r²SCAN", "program": "dft", "known_error": "In our tests on 74 crystals, 83 quadrupole couplings of various elements lay typically 10% from the measured ones, and within 25% four times in five, though small ones can be far off."}, "notes": ["The gradients are for atoms at rest. Vzz is the tensor's principal value of largest size. A coupling is the size of eQVzz/h, for the isotope's tabulated quadrupole moment Q (Stone, IAEA, INDC(NDS)-0833, 2021). A site's number counts its element's sites in the structure's order.", "Our tests had no ²H.", "The remaining notes are on the crystal's structure and ground state.", "The gap in r²SCAN is typically 20 to 30% too narrow, by our tests."], "caution": "Some of these results are doubtful; see the notes after them.", "structure": {"cell": {"a": 9.389, "b": 5.344, "c": 9.477, "beta": 111.46}, "sites": [["Li", "4a", 0, 0.0879, 0], ["Li", "4a", 0.1371, 0.296, 0.3488], ["Li", "4a", 0.318, 0.3775, 0.685], ["Li", "4a", 0.3512, 0.1041, 0.9899], ["Zn", "4a", 0.0719, 0.2234, 0.7508], ["H", "4a", 0.124, 0.4763, 0.6856], ["H", "4a", 0.1392, 0.2541, 0.9335], ["H", "4a", 0.1474, 0.0215, 0.2049], ["H", "4a", 0.3266, 0.2428, 0.5055], ["H", "4a", 0.3881, 0.29, 0.175], ["H", "4a", 0.4525, 0.288, 0.8812]], "relaxed_in": "r²SCAN", "starting_structure": "a calculated one from the Alexandria database"}, "values": {"sites": {"Li1": {"Vzz_1e21_V_per_m2": -0.073, "asymmetry": 0.92, "isotope": "7Li", "quadrupole_coupling_size_MHz": 0.07, "highest_NQR_line_MHz": 0.04}, "Li2": {"Vzz_1e21_V_per_m2": 0.108, "asymmetry": 0.74, "isotope": "7Li", "quadrupole_coupling_size_MHz": 0.104, "highest_NQR_line_MHz": 0.057}, "Li3": {"Vzz_1e21_V_per_m2": -0.102, "asymmetry": 0.55, "isotope": "7Li", "quadrupole_coupling_size_MHz": 0.098, "highest_NQR_line_MHz": 0.052}, "Li4": {"Vzz_1e21_V_per_m2": -0.129, "asymmetry": 0.68, "isotope": "7Li", "quadrupole_coupling_size_MHz": 0.125, "highest_NQR_line_MHz": 0.067}, "Zn": {"Vzz_1e21_V_per_m2": 1.43, "asymmetry": 0.77, "Vzz_axis": "at 71° to the line to its nearest atom, an H", "isotope": "67Zn", "quadrupole_coupling_size_MHz": 4.23, "highest_NQR_line_MHz": 1.16}, "H1": {"Vzz_1e21_V_per_m2": 0.59, "asymmetry": 0.39, "isotope": "2H", "quadrupole_coupling_size_MHz": 0.041, "highest_NQR_line_MHz": 0.034}, "H2": {"Vzz_1e21_V_per_m2": 0.66, "asymmetry": 0.39, "isotope": "2H", "quadrupole_coupling_size_MHz": 0.045, "highest_NQR_line_MHz": 0.038}, "H3": {"Vzz_1e21_V_per_m2": 0.66, "asymmetry": 0.28, "isotope": "2H", "quadrupole_coupling_size_MHz": 0.046, "highest_NQR_line_MHz": 0.038}, "H4": {"Vzz_1e21_V_per_m2": -0.099, "asymmetry": 0.85, "isotope": "2H", "quadrupole_coupling_size_MHz": 0.0069, "highest_NQR_line_MHz": 0.0066}, "H5": {"Vzz_1e21_V_per_m2": 0.7, "asymmetry": 0.52, "isotope": "2H", "quadrupole_coupling_size_MHz": 0.049, "highest_NQR_line_MHz": 0.043}, "H6": {"Vzz_1e21_V_per_m2": 0.09, "asymmetry": 0.76, "isotope": "2H", "quadrupole_coupling_size_MHz": 0.0062, "highest_NQR_line_MHz": 0.0059}}}, "ground_state": {"method": "r²SCAN", "program": "dft", "energy_above_hull_meV_per_atom": 29, "magnetic_order": "none"}, "notes_on_the_results": {"notes": ["Where the asymmetry is near 1, Vzz's sign and axis say little."]}, "run_times": {"this_property": ["r²SCAN single point with electric field gradients (22 atoms, 192 k-points): 8 s on 16 vCPUs (Intel Xeon)."]}}